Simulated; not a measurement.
{"step": "C2H4* → CH2CH* + H*", "face": "γ-TiAl(110)", "about": "Part of a network of reactions for the thermal atomic layer deposition of TiAl on itself. The slab was cut from the crystal at rev-vdW-DF2's lattice (a = 2.808, c = 4.064 Å), and is 8.4 Å thick, with its lowest 57% of atoms held and Al outermost. Its indices are those of the usual four-atom cell, whose a is √2 times that one. In rev-vdW-DF2 it had the lowest surface energy, by only 1 to 3%, of 8 endings of 5 low-index faces that aren't polar, each in its smallest cell, at chemical potentials midway between those of the film's equilibria with its two neighbouring solids. In rev-vdW-DF2's tests of this slab with Cl, CO and an adatom, a finer k-mesh than the energies' moved an energy of adsorption by up to 0.02 eV (1.3%), a wider cell (where the site was the same) by 0.02 eV (1.4%), and more held layers by 0.09 eV (6.0%), where the percentages are of those energies' mean size. The film is taken to be this form of the crystal, though it may grow in another, or be amorphous. The clean slab has no moment in rev-vdW-DF2, but r²SCAN+rVV10 has a magnetic state that is 5 meV an atom lower, which isn't used.", "method": "Plane-wave PAW DFT in our DFT code. rev-vdW-DF2 made the structures and vibrations, from starts that learned potentials proposed, and r²SCAN+rVV10, optB88-vdW and RPBE are single points on those structures. optB88-vdW is close kin to rev-vdW-DF2, so their agreement shows little, and RPBE has no dispersion, so it binds large fragments too weakly. A star marks what is adsorbed. Each fragment is alone in its cell on a clean face, where a film that grows is crowded and rough. Energies are electronic, with no zero-point energy unless they say so. The slab is Al48Ti36, with its lowest 48 atoms held, in a cell of 1.37 nm² by 25 Å, with a dipole correction. Its k-mesh is 2×2 shifted for structures and 3×3 for energies, which are extrapolated from a Gaussian smearing of 0.2 eV. Each energy had a search for lower electronic states. rev-vdW-DF2's also tested for a magnet, and the other methods have spin only where it found one. Wavenumbers are with the slab held still, so by the reduced mass the stretch of a bond to one of its atoms is too low, by up to about half where that atom is much the lighter. Reactants and products are each at their lowest found, and apart, from runs that aren't among those timed here. Free molecules and solids were relaxed in rev-vdW-DF2 too, in cells and meshes of their own, and each method has one cutoff for them and the slab. Atoms count as bonded within 1.22 times the sum of their covalent radii plus 0.1 Å, and hollows of different stacking aren't told apart.", "search": "The learned potential PET-MAD began 18 scans and 40 guesses with the bonds half made, and refined the lowest, which it also tried at 24 other places. Another learned potential climbed from 32 copies of the lowest tops. DFT tried 2 of the lowest paths, and a lower one may exist. Moves between sites and conformers are taken to be faster than the step. One calculator jumped between all these structures, which is the likely cause of any warning on its trajectory's energy.", "known_errors": ["Against 15 barriers of small molecules on Ru, Rh, Ir and NiAl, derived from measurements (three are those of functionals that match molecular beams, one of them RPBE), the mean absolute error was 0.41 eV (46% of the mean size) in rev-vdW-DF2, 0.50 (55%) in r²SCAN+rVV10, 0.35 (39%) in optB88-vdW and 0.16 (18%) in RPBE. On average rev-vdW-DF2 put the 7 from the gas 0.56 eV (77%) too low, the 5 splittings on the surface 0.29 eV (31%) too low and the 3 recombinations 0.28 eV (22%) too high. In rev-vdW-DF2, 29 differences between them of over 0.2 eV (0.87 on average) were 58% off, and 86% had the right sign. So rev-vdW-DF2 missed our pass mark (0.2 eV and 25%, with differences under 50% off and 85% right in sign). RPBE met it. Trends between faces are barely tested. No measured case had a halogen, a precursor or a large ligand, or was on Mo or a silicide.", "A random 162 steps were searched again on PET-MAD alone, about three times as hard and from another seed. In rev-vdW-DF2 its top was over 0.1 eV lower (about 14% of a typical barrier) in 24, and that much higher in 11. Only 10 of the lower ones were converged saddles that lead to the products, and those were at most 0.5 eV lower.", "As a test of the program alone, VASP made r²SCAN+rVV10 single points on the same structures for 1099 steps of smaller fragments without spin. Its barriers differed from our DFT code's by a mean 0.004 eV (0.6% of their mean size), and by at most 0.03."], "outcome": "The top is a saddle that was converged on DFT's forces, with a negative curvature along its mode. DFT relaxations from its two sides gave the structures before and after it. Those could stop at 0.05 eV/Å, so either may be a shelf and no true minimum.", "top_above_the_reactants_eV": {"rev-vdW-DF2": 0.33, "r²SCAN+rVV10": 0.39, "optB88-vdW": 0.37, "RPBE": 0.44, "range": "0.11 eV, 29% of their mean size (0.06 eV without RPBE)"}, "top_above_the_free_molecule_eV": {"rev-vdW-DF2": 0.03, "r²SCAN+rVV10": -0.03, "optB88-vdW": 0.14, "RPBE": 0.97, "range": "1.00 eV, 342% of their mean size (0.17 eV without RPBE)", "signs": "too near zero to tell"}, "reaction_energy_eV": {"rev-vdW-DF2": -0.73, "r²SCAN+rVV10": -0.72, "optB88-vdW": -0.74, "RPBE": -0.7, "range": "0.04 eV, 6% of their mean size (0.02 eV without RPBE)", "signs": "agree"}, "rates": {"about": "By transition-state theory, at kT/h over the highest in free energy of the top and the two sides, with no tunnelling, diffusion or count of equivalent paths. Where two fragments meet, a constant is per site, and is to be multiplied by both coverages. The adsorbate's atoms vibrate harmonically on a rigid slab, with imaginary modes and those under 50 cm⁻¹ raised to that, which understates the entropy of what is loosely bound.", "°C": [200, 300, 400], "forward": {"rev-vdW-DF2_zero_point_change_to_the_top_eV": -0.14, "rev-vdW-DF2_prefactor_over_the_top_at_300_°C_per_s": "6.2e+12", "log10_rate_constant_per_s": {"rev-vdW-DF2": [10.7, 11.1, 11.4], "r²SCAN+rVV10": [10.1, 10.6, 11.0], "optB88-vdW": [10.3, 10.8, 11.1], "RPBE": [9.5, 10.1, 10.6], "range": [1.2, 1.0, 0.8], "range_without_RPBE": [0.6, 0.5, 0.4]}}, "backward": {"rev-vdW-DF2_zero_point_change_to_the_top_eV": -0.03, "rev-vdW-DF2_prefactor_over_the_top_at_300_°C_per_s": "6.4e+12", "log10_rate_constant_per_s": {"rev-vdW-DF2": [1.8, 3.7, 5.1], "r²SCAN+rVV10": [1.3, 3.3, 4.8], "optB88-vdW": [1.2, 3.3, 4.7], "RPBE": [1.0, 3.1, 4.5], "range": [0.8, 0.6, 0.6], "range_without_RPBE": [0.6, 0.4, 0.4]}}, "from_the_gas": {"about": "Of an ideal gas that is trapped at every collision, and then either leaves or takes this step, on 15 sites a nm².", "collisions_per_site_and_s_at_10_Pa": [15000.0, 14000.0, 13000.0], "log10_chance_per_collision": {"rev-vdW-DF2": [-3.2, -3.3, -3.4], "r²SCAN+rVV10": [-2.6, -2.8, -3.0], "optB88-vdW": [-4.4, -4.3, -4.2], "RPBE": [-13.2, -11.6, -10.4], "range": [10.6, 8.8, 7.4], "range_without_RPBE": [1.8, 1.5, 1.2]}}}, "in_rev-vdW-DF2": {"apart": {"C2H4*": "C to 1 Al and 1 Ti; C to 1 Al and 2 Ti; H to 1 Ti", "CH2CH*": "C to 2 Al and 2 Ti; H to 1 Ti; C to 1 Al", "H*": "H to 1 Al and 2 Ti"}, "along_the_path": {"before": {"eV_against_the_top_on_the_structures_mesh": -0.33, "parting_C4–H6_Å": 1.1, "bonded": "C to 1 Al and 2 Ti; H to 1 Ti; C to 1 Al and 1 Ti"}, "top": {"eV_against_the_top_on_the_structures_mesh": 0.0, "parting_C4–H6_Å": 1.51, "bonded": "C to 1 Al and 2 Ti; H to 1 Ti (×2); C to 1 Al and 1 Ti"}, "after": {"eV_against_the_top_on_the_structures_mesh": -0.99, "parting_C4–H6_Å": 2.55, "bonded": "C to 1 Al and 2 Ti; H to 1 Ti; C to 2 Al and 1 Ti; H to 1 Al and 2 Ti"}}, "at_the_top": {"bonds_to_the_slab_Å": {"C1–Al(s)": [2.15], "C1–Ti(s)": [2.39, 2.45], "H3–Ti(s)": [2.06], "C4–Al(s)": [2.04], "C4–Ti(s)": [2.26], "H6–Ti(s)": [1.84]}, "own_bonds_Å": {"C1–H2": 1.12, "C1–H3": 1.14, "C1–C4": 1.48, "C4–H5": 1.1}, "bader_charge_e": -1.98, "bader_charges_e": {"C1": -0.74, "H2": -0.02, "H3": -0.04, "C4": -0.87, "H5": 0.03, "H6": -0.35}, "work_function_eV": {"clean": 4.29, "with_it": 3.99}, "d_band_centre_of_the_bonded_atoms_when_clean_eV": 1.13, "largest_move_of_a_slab_atom_Å": 0.43, "wavenumbers_cm-1": "1062i 221 298 310 408 473 668 707 892 1002 1027 1076 1168 1369 1532 2420 2746 2968", "structure_Å": "C1 0.00 0.00 0.83; H2 0.70 -0.01 1.71; H3 -0.39 -1.07 0.82; C4 -1.10 0.98 1.00; H5 -1.18 1.45 1.99; H6 -0.73 2.34 0.46; Ti(s) -0.21 -1.33 -1.22; Ti(s) -0.31 1.41 -1.07; Al(s) 1.99 0.10 0.02; Al(s) -2.76 0.15 0.16"}}, "notes": ["In RPBE the reactant lies above the free molecule at this structure, so that method's rates here mean little.", "No barrier was sought between the gas and its adsorbed state."], "run_times": ["a search for a fragment's poses with the learned potential PET-MAD (90 atoms): 173 s on 16 vCPUs (AMD EPYC).", "a search for a step's saddles with the learned potential PET-MAD (90 atoms): 833 s on 16 vCPUs (Intel Xeon).", "rev-vdW-DF2 search for a saddle and its ends in our DFT code, with the learned potential PET-MAD choosing the steps (90 atoms): 502 s on 16 vCPUs (AMD EPYC).", "rev-vdW-DF2 relaxation of a slab in our DFT code (84 atoms): 24 s on 16 vCPUs (AMD EPYC).", "rev-vdW-DF2 single point on a slab in our DFT code, with a search for lower electronic states, 3 runs (84 to 90 atoms): 22 to 661 s each on 16 vCPUs (AMD EPYC, Intel Xeon).", "r²SCAN+rVV10 single point on a slab in our DFT code, with a search for lower electronic states, 2 runs (84 to 90 atoms): 85 to 550 s each on 16 vCPUs (AMD EPYC, Intel Xeon).", "optB88-vdW single point on a slab in our DFT code, with a search for lower electronic states, 2 runs (84 to 90 atoms): 35 to 237 s each on 16 vCPUs (AMD EPYC, Intel Xeon).", "RPBE single point on a slab in our DFT code, with a search for lower electronic states, 2 runs (84 to 90 atoms): 26 to 41 s each on 16 vCPUs (AMD EPYC, Intel Xeon).", "searches for saddles and their ends with a learned potential, and not DFT (90 atoms): 6 s on one shared H100.", "rev-vdW-DF2 force constants of an adsorbate by finite differences in our DFT code (90 atoms): 452 s on 16 vCPUs (AMD EPYC)."]}